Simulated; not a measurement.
{"formula": "CoSiF6", "space_group": "R-3", "property": "altermagnetism and spin splitting", "method": {"name": "r²SCAN+U (U = 2.3 eV on Co)", "program": "dft", "known_error": "Its classing of a given order agreed with a second analysis for all 137 antiferromagnets in our tests, so it is as sure as the calculated order and structure."}, "notes": ["These values belong to the calculated collinear order, which may well not be the real one, and another order would have others.", "The remaining notes are on the crystal's structure and ground state.", "In our tests on five chlorides and bromides, the gap in r²SCAN with a U was up to 1.5 eV too narrow. We have tested no fluoride, whose gap may be several eV too narrow.", "r²SCAN+U can choose the wrong magnetic order, or give one to a crystal that really has none."], "caution": "The crystal's structure or ground state is in some doubt; see the notes after the results.", "values": {"is_altermagnet": false, "largest_spin_moment_within_a_sphere_μB": 2.67}, "structure": {"cell": {"a": 4.904, "c": 12.834}, "sites": [["Co", "3a", 0, 0, 0], ["Si", "3b", 0, 0, 0.5], ["F", "18f", 0.0376, 0.4009, 0.2427]], "relaxed_in": "r²SCAN+U (U = 2.3 eV on Co)", "starting_structure": "a calculated one from the Alexandria database"}, "ground_state": {"method": "r²SCAN+U", "program": "dft", "energy_above_hull_meV_per_atom": 0, "magnetic_order": "antiferromagnetic", "kind_of_order_is_decided_in_this_method": false}, "notes_on_the_results": {"notes": ["In the calculated order, spins are parallel out to 4.90 Å, and opposed in all of the Co–Co pairs at 5.13 Å and in all at 7.10 Å. The real crystal's pattern can be another.", "It isn't an altermagnet, since a translation takes one spin's atoms to the other's, which makes the two spins' bands the same at every k-point. None of the orders that were searched is one.", "The remaining notes are on the crystal's structure and ground state.", "The magnetic order is undecided, since the lowest states are too close to rank with confidence."]}}